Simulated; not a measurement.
{"step": "Al(CH3CH(CH3)O)* → Al* + CH3CH(CH3)O*", "face": "γ-TiAl(110)", "about": "Part of a network of reactions for the thermal atomic layer deposition of TiAl on itself. The slab was cut from the crystal at rev-vdW-DF2's lattice (a = 2.808, c = 4.064 Å), and is 8.4 Å thick, with its lowest 57% of atoms held and Al outermost. Its indices are those of the usual four-atom cell, whose a is √2 times that one. In rev-vdW-DF2 it had the lowest surface energy, by only 1 to 3%, of 8 endings of 5 low-index faces that aren't polar, each in its smallest cell, at chemical potentials midway between those of the film's equilibria with its two neighbouring solids. In rev-vdW-DF2's tests of this slab with Cl, CO and an adatom, a finer k-mesh than the energies' moved an energy of adsorption by up to 0.02 eV (1.3%), a wider cell (where the site was the same) by 0.02 eV (1.4%), and more held layers by 0.09 eV (6.0%), where the percentages are of those energies' mean size. The film is taken to be this form of the crystal, though it may grow in another, or be amorphous. The clean slab has no moment in rev-vdW-DF2, but r²SCAN+rVV10 has a magnetic state that is 5 meV an atom lower, which isn't used.", "method": "Plane-wave PAW DFT in our DFT code. rev-vdW-DF2 made the structures and vibrations, from starts that learned potentials proposed, and r²SCAN+rVV10, optB88-vdW and RPBE are single points on those structures. optB88-vdW is close kin to rev-vdW-DF2, so their agreement shows little, and RPBE has no dispersion, so it binds large fragments too weakly. A star marks what is adsorbed. Each fragment is alone in its cell on a clean face, where a film that grows is crowded and rough. Energies are electronic, with no zero-point energy unless they say so. The slab is Al48Ti36, with its lowest 48 atoms held, in a cell of 1.37 nm² by 27.5 Å, with a dipole correction. Its k-mesh is 2×2 shifted for structures and 3×3 for energies, which are extrapolated from a Gaussian smearing of 0.2 eV. Each energy had a search for lower electronic states. rev-vdW-DF2's also tested for a magnet, and the other methods have spin only where it found one. Wavenumbers are with the slab held still, so by the reduced mass the stretch of a bond to one of its atoms is too low, by up to about half where that atom is much the lighter. Reactants and products are each at their lowest found, and apart, from runs that aren't among those timed here. Atoms count as bonded within 1.22 times the sum of their covalent radii plus 0.1 Å, and hollows of different stacking aren't told apart.", "search": "The learned potential PET-MAD began 18 scans and 40 guesses with the bonds half made, and refined the lowest, which it also tried at 24 other places. Another learned potential climbed from 32 copies of the lowest tops. DFT tried 4 of the lowest paths, and a lower one may exist. Moves between sites and conformers are taken to be faster than the step. One calculator jumped between all these structures, which is the likely cause of any warning on its trajectory's energy.", "known_errors": ["Against 15 barriers of small molecules on Ru, Rh, Ir and NiAl, derived from measurements (three are those of functionals that match molecular beams, one of them RPBE), the mean absolute error was 0.41 eV (46% of the mean size) in rev-vdW-DF2, 0.50 (55%) in r²SCAN+rVV10, 0.35 (39%) in optB88-vdW and 0.16 (18%) in RPBE. On average rev-vdW-DF2 put the 7 from the gas 0.56 eV (77%) too low, the 5 splittings on the surface 0.29 eV (31%) too low and the 3 recombinations 0.28 eV (22%) too high. In rev-vdW-DF2, 29 differences between them of over 0.2 eV (0.87 on average) were 58% off, and 86% had the right sign. So rev-vdW-DF2 missed our pass mark (0.2 eV and 25%, with differences under 50% off and 85% right in sign). RPBE met it. Trends between faces are barely tested. No measured case had a halogen, a precursor or a large ligand, or was on Mo or a silicide.", "In all 26 whole reactions that were checked against tabulated enthalpies (of metal halides, carbonyls and RuO₄), all four methods put the way from the gaseous precursor to the film too far uphill, by a mean 1.6 to 1.9 eV a molecule (47% to 57% of the mean size). Their spread doesn't show this error, and how it's shared among the steps is unknown.", "A random 162 steps were searched again on PET-MAD alone, about three times as hard and from another seed. In rev-vdW-DF2 its top was over 0.1 eV lower (about 14% of a typical barrier) in 24, and that much higher in 11. Only 10 of the lower ones were converged saddles that lead to the products, and those were at most 0.5 eV lower.", "As a test of the program alone, VASP made r²SCAN+rVV10 single points on the same structures for 1099 steps of smaller fragments without spin. Its barriers differed from our DFT code's by a mean 0.004 eV (0.6% of their mean size), and by at most 0.03."], "outcome": "The top is a saddle that was converged on DFT's forces, with a negative curvature along its mode. DFT relaxations from its two sides gave the structures before and after it. Those could stop at 0.05 eV/Å, so either may be a shelf and no true minimum.", "top_above_the_reactants_eV": {"rev-vdW-DF2": 0.72, "r²SCAN+rVV10": 0.94, "optB88-vdW": 0.72, "RPBE": 1.12, "range": "0.40 eV, 46% of their mean size (0.22 eV without RPBE)"}, "reaction_energy_eV": {"rev-vdW-DF2": 0.39, "r²SCAN+rVV10": 0.52, "optB88-vdW": 0.38, "RPBE": 0.68, "range": "0.30 eV, 61% of their mean size (0.14 eV without RPBE)", "signs": "agree"}, "rates": {"about": "By transition-state theory, at kT/h over the highest in free energy of the top and the two sides, with no tunnelling, diffusion or count of equivalent paths. Where two fragments meet, a constant is per site, and is to be multiplied by both coverages. The adsorbate's atoms vibrate harmonically on a rigid slab, with imaginary modes and those under 50 cm⁻¹ raised to that, which understates the entropy of what is loosely bound.", "°C": [200, 300, 400], "forward": {"rev-vdW-DF2_zero_point_change_to_the_top_eV": -0.02, "rev-vdW-DF2_prefactor_over_the_top_at_300_°C_per_s": "6.2e+11", "log10_rate_constant_per_s": {"rev-vdW-DF2": [4.3, 5.6, 6.6], "r²SCAN+rVV10": [2.0, 3.7, 4.9], "optB88-vdW": [4.4, 5.7, 6.6], "RPBE": [0.1, 2.2, 3.6], "range": [4.3, 3.5, 3.0], "range_without_RPBE": [2.4, 2.0, 1.7]}}, "backward": {"rev-vdW-DF2_zero_point_change_to_the_top_eV": -0.01, "rev-vdW-DF2_prefactor_over_the_top_at_300_°C_per_s": "1.7e+12", "log10_rate_constant_per_s": {"rev-vdW-DF2": [8.8, 9.4, 9.8], "r²SCAN+rVV10": [7.8, 8.6, 9.1], "optB88-vdW": [8.7, 9.3, 9.7], "RPBE": [7.6, 8.4, 9.0], "range": [1.2, 1.0, 0.8], "range_without_RPBE": [1.0, 0.8, 0.7]}}}, "in_rev-vdW-DF2": {"apart": {"Al(CH3CH(CH3)O)*": "Al to 4 Al and 1 Ti", "Al*": "Al to 4 Al and 1 Ti", "CH3CH(CH3)O*": "O to 2 Al"}, "along_the_path": {"before": {"eV_against_the_top_on_the_structures_mesh": -0.59, "parting_Al1–O12_Å": 1.82, "bonded": "Al to 4 Al and 2 Ti; O to 1 Al"}, "top": {"eV_against_the_top_on_the_structures_mesh": 0.0, "parting_Al1–O12_Å": 3.0, "bonded": "Al to 2 Al and 2 Ti; O to 2 Al"}, "after": {"eV_against_the_top_on_the_structures_mesh": -0.34, "parting_Al1–O12_Å": 3.97, "bonded": "Al to 4 Al and 1 Ti; O to 2 Al"}}, "at_the_top": {"bonds_to_the_slab_Å": {"Al1–Al(s)": [2.5, 2.64], "Al1–Ti(s)": [2.76, 2.83], "O12–Al(s)": [1.91, 1.95]}, "own_bonds_Å": {"C2–C6": 1.52, "C6–C8": 1.52, "C6–O12": 1.46}, "bader_charge_e": -1.49, "bader_charges_e": {"Al1": -0.5, "C2": 0.01, "C6": 0.44, "C8": 0.02, "O12": -1.45}, "work_function_eV": {"clean": 4.29, "with_it": 3.87}, "d_band_centre_of_the_bonded_atoms_when_clean_eV": 1.13, "largest_move_of_a_slab_atom_Å": 0.32, "wavenumbers_cm-1": "7 43 64 77 144 179 193 213 235 273 274 390 491 508 787 895 903 920 1077 1133 1151 1291 1319 1351 1366 1425 1428 1438 1448 2847 2927 2932 2992 2998 3008 3015", "structure_Å": "Al1 0.00 0.00 1.13; C2 -3.51 0.26 3.26; H3 -3.82 -0.57 2.61; H4 -4.22 0.31 4.10; H5 -2.51 0.04 3.66; C6 -3.51 1.58 2.50; H7 -4.53 1.76 2.09; C8 -3.09 2.76 3.35; H9 -3.11 3.69 2.77; H10 -3.77 2.87 4.21; H11 -2.06 2.61 3.74; O12 -2.61 1.47 1.36; Ti(s) -0.19 -1.38 -1.25; Ti(s) -0.15 1.39 -1.33; Al(s) 2.23 -0.01 -0.01; Al(s) -2.43 0.00 0.09; Al(s) -2.20 2.83 0.08"}}, "doubts": ["Some of these results are doubtful; see the notes after them."], "notes_on_the_results": {"doubts": ["On a rigid slab the saddle has no imaginary mode, so its lowest one is left out of the rates."]}, "run_times": ["a search for a fragment's poses with the learned potential PET-MAD (96 atoms): 792 s on 16 vCPUs (Intel Xeon).", "a search for a step's saddles with the learned potential PET-MAD (96 atoms): 667 s on 16 vCPUs (AMD EPYC).", "rev-vdW-DF2 search for a saddle and its ends in our DFT code, with the learned potential PET-MAD choosing the steps, 2 runs (96 atoms): 831 to 7,046 s each on 16 vCPUs (AMD EPYC, Intel Xeon).", "rev-vdW-DF2 relaxation of a slab in our DFT code (84 atoms): 24 s on 16 vCPUs (AMD EPYC).", "rev-vdW-DF2 single point on a slab in our DFT code, with a search for lower electronic states, 3 runs (84 to 96 atoms): 22 to 315 s each on 16 vCPUs (AMD EPYC).", "r²SCAN+rVV10 single point on a slab in our DFT code, with a search for lower electronic states, 2 runs (84 to 96 atoms): 122 to 535 s each on 16 vCPUs (AMD EPYC, Intel Xeon).", "optB88-vdW single point on a slab in our DFT code, with a search for lower electronic states, 2 runs (84 to 96 atoms): 37 to 54 s each on 16 vCPUs (AMD EPYC).", "RPBE single point on a slab in our DFT code, with a search for lower electronic states, 2 runs (84 to 96 atoms): 27 to 340 s each on 16 vCPUs (AMD EPYC, Intel Xeon).", "searches for saddles and their ends with a learned potential, and not DFT (96 atoms): 29 s on one shared H100.", "rev-vdW-DF2 force constants of an adsorbate by finite differences in our DFT code, 2 runs (96 atoms): 508 to 535 s each on 16 vCPUs (AMD EPYC)."]}